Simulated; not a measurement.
{"series": "Capture at the levels of Sr_Zr in monoclinic ZrO₂", "what_changes": "the charge", "about": "These values are gathered from the members' own records, and the series may have further members that aren't given here. A pair of members is compared in the methods that have both. The methods disagree on it if two put it in opposite orders, each by more than any stated margin, and it's otherwise too close to tell if one is within that margin. Signs are counted likewise. A percentage is null where the mean size is within the margin. Agreement between methods doesn't show that they're right.", "quantities": [{"quantity": "the level above the valence band, in eV", "methods_and_checks": ["DFT, in supercells of 120 to 224 sites, with the screened hybrid HSE06, r²SCAN with 1/ε∞ of exact exchange (DD-r²SCAN), the middle-range hybrid HISS and plain r²SCAN. Each has its own band edges and its own curves, along the line between the two charges' minima. A small v is a vacancy. HSE06's levels passed their lab check, missing 55 measured ones, mostly in Si, Ge and GaN, by 0.13 eV on average (10% of the gap), while HISS's and r²SCAN's failed it. HSE06's differences within a host missed by 0.14 eV, nearly their own mean size, its only three in oxides were about 0.4 eV too shallow, and no gate oxide or silicon nitride was checked."], "members": [{"member": "(+1/0)", "note": "Its own record has further notes. Its +1 is a form that was reached from a neighbouring charge, 0.63 eV (12% of the gap) under the search's, and other members may have such a form uncounted. The search for starts, in HSE06 or r²SCAN, met a state well under its own lowest Sr_Zr(+1), at this charge or another, in which the host had rearranged further or another defect had formed. That state wasn't taken as a start.", "HSE06": 0.84, "DD-r²SCAN": 1.14, "HISS": 1.28, "r²SCAN": 0.15}, {"member": "(-1/-2)", "note": "-1 is never the stable charge.", "HSE06": 1.08, "DD-r²SCAN": 1.46, "HISS": 1.54, "r²SCAN": 0.43}], "agreement": {"margin": 0.03, "all methods": {"on_each_member's_sign": {"disagree": 0}, "on_each_pair's_order": {"disagree": 0}}, "DD-r²SCAN against HSE06": {"on_each_member's_sign": {"disagree": 0}, "on_each_pair's_order": {"disagree": 0}, "mean_difference": 0.34, "mean_absolute_difference_as_percent_of_the_mean_size": 35.4, "mean_absolute_difference_in_changes_between_members_as_percent_of_their_mean_size": 33.3}, "HISS against HSE06": {"on_each_member's_sign": {"disagree": 0}, "on_each_pair's_order": {"disagree": 0}, "mean_difference": 0.45, "mean_absolute_difference_as_percent_of_the_mean_size": 46.9, "mean_absolute_difference_in_changes_between_members_as_percent_of_their_mean_size": 8.3}, "r²SCAN against HSE06": {"on_each_member's_sign": {"disagree": 0}, "on_each_pair's_order": {"disagree": 0}, "mean_difference": -0.67, "mean_absolute_difference_as_percent_of_the_mean_size": 69.8, "mean_absolute_difference_in_changes_between_members_as_percent_of_their_mean_size": 16.7}}}, {"quantity": "the mean of the two charges' relaxation energies, in eV", "methods_and_checks": ["DFT, in supercells of 120 to 224 sites, with the screened hybrid HSE06, r²SCAN with 1/ε∞ of exact exchange (DD-r²SCAN), the middle-range hybrid HISS and plain r²SCAN. Each has its own band edges and its own curves, along the line between the two charges' minima. A small v is a vacancy. These missed their lab check: 20 in HSE06, mostly in GaN, were too large by 0.17 eV on average (53% of their mean), as an offset and not a factor, though changes within a host were good to 28%."], "members": [{"member": "(+1/0)", "note": "Its own record has further notes. Its +1 is a form that was reached from a neighbouring charge, 0.63 eV (12% of the gap) under the search's, and other members may have such a form uncounted. HSE06's, DD-r²SCAN's and r²SCAN's rest on an extended curve.", "HSE06": 1.35, "DD-r²SCAN": 1.39, "HISS": 1.53}, {"member": "(-1/-2)", "note": "-1 is never the stable charge. HSE06's, DD-r²SCAN's and r²SCAN's rest on an extended curve.", "HSE06": 1.48, "DD-r²SCAN": 1.53, "HISS": 1.63}]}, {"quantity": "the classical barrier to capturing an electron, in eV, where the level is in the gap and the curves give one under 2.5", "methods_and_checks": ["DFT, in supercells of 120 to 224 sites, with the screened hybrid HSE06, r²SCAN with 1/ε∞ of exact exchange (DD-r²SCAN), the middle-range hybrid HISS and plain r²SCAN. Each has its own band edges and its own curves, along the line between the two charges' minima. A small v is a vacancy. These missed their lab check: half of 16 in HSE06 were 0.12 to 2.3 eV where the measured activation energy is under 0.09, so a high one doesn't show that the real capture is slow."], "members": [{"member": "(+1/0)", "note": "Its own record has further notes. Its +1 is a form that was reached from a neighbouring charge, 0.63 eV (12% of the gap) under the search's, and other members may have such a form uncounted."}, {"member": "(-1/-2)", "note": "-1 is never the stable charge."}]}, {"quantity": "the classical barrier to capturing a hole, in eV, where the level is in the gap and the curves give one under 2.5", "methods_and_checks": ["DFT, in supercells of 120 to 224 sites, with the screened hybrid HSE06, r²SCAN with 1/ε∞ of exact exchange (DD-r²SCAN), the middle-range hybrid HISS and plain r²SCAN. Each has its own band edges and its own curves, along the line between the two charges' minima. A small v is a vacancy. These missed their lab check: half of 16 in HSE06 were 0.12 to 2.3 eV where the measured activation energy is under 0.09, so a high one doesn't show that the real capture is slow."], "members": [{"member": "(+1/0)", "note": "Its own record has further notes. Its +1 is a form that was reached from a neighbouring charge, 0.63 eV (12% of the gap) under the search's, and other members may have such a form uncounted. HSE06's, DD-r²SCAN's and r²SCAN's rest on an extended curve.", "HSE06": 0.04, "DD-r²SCAN": 0.01, "HISS": 0.01}, {"member": "(-1/-2)", "note": "-1 is never the stable charge. HSE06's, DD-r²SCAN's, HISS's and r²SCAN's rest on an extended curve.", "HSE06": 0.01, "DD-r²SCAN": 0.0, "HISS": 0.0, "r²SCAN": 0.08}]}]}